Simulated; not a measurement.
{"formula": "CrPt3", "space_group": "Pm-3m", "property": "dilute substitutional solute", "of": {"solute": "Sb"}, "method": {"name": "r²SCAN supercell, relaxed in a fixed cell and corrected for its strain", "program": "dft", "known_error": "In pure non-magnetic metals, plain r²SCAN missed 22 measured heats of solution by 0.13 eV on average and up to 0.5, 32 changes of volume by 0.6 Å³ and up to 3.8, with transition metals' the worst, and 18 bindings with a vacancy by 0.07 eV and up to 0.2, and all three heats at saturation were 0.3 to 0.7 eV too high; no compound was checked; no magnet was checked in this functional."}, "notes": ["One atom of Sb took the place of one of Cr or Pt in an antiferromagnetic supercell of 80 atoms that repeats every 8.7 Å, and the atoms were relaxed in the fixed cell. Each of four unlike sites was calculated.", "The values leave out spin–orbit coupling.", "The remaining notes are on the crystal's structure and ground state.", "A non-collinear magnetic order, of which none was calculated, may be lower.", "r²SCAN can give a metal moments that are too large, or that the real one lacks, and can choose the wrong order."], "caution": "The crystal's structure or ground state is in some doubt; see the notes after the results.", "values": {"replaces": "Cr", "heat_of_solution_from_its_element_eV": -0.42, "chemical_potential_of_the_replaced_atom_for_that_heat_from_its_element_eV": -1.19, "heat_of_solution_at_saturation_eV": 0.52, "change_of_volume_Å3_per_solute_atom": 7.5}, "structure": {"cell": {"a": 3.9}, "sites": [["Cr", "1a", 0, 0, 0], ["Pt", "3c", 0, 0.5, 0.5]], "relaxed_in": "r²SCAN", "starting_structure": "a measured one from the Crystallography Open Database"}, "ground_state": {"method": "r²SCAN", "program": "dft", "energy_above_hull_meV_per_atom": 0, "magnetic_order": "antiferromagnetic", "kind_of_order_is_decided_in_this_method": false}, "notes_on_the_results": {"notes": ["Its heat of solution on Cr is −0.42 eV, counted from rhombohedral Sb (space group R-3m), so dissolving it gives off heat. That is for the growth of the host that favours the solute most, with a chemical potential, counted from the element at 0 K, of −1.19 eV for Cr, in equilibrium with solid CrPt₅ from Alexandria. The heat would be −0.16 eV on Pt, −0.10 eV on Pt and −0.03 eV on Pt, in the growth that favours each. So those differences needn't be site preferences. The Sb prefers the site of Cr to that of Pt by 0.31 eV where the host is grown poorest in Cr, and the site of Cr to that of Pt by 0.10 eV where it is poorest in Pt. At saturation the heat on Cr is 0.52 eV, with chemical potentials, counted from the elements at 0 K, of −0.94 eV for Sb and −1.19 eV for Cr, in equilibrium with solid CrPt₅ from Alexandria and solid Pt₅Sb₂ (structure by analogy). That heat depends on how stable solid CrPt₅ and solid Pt₅Sb₂ really are, for which only a predicted structure was used. The higher the heat at saturation, the less dissolves.", "With the Sb on Cr, relaxing moves the nearest atoms: 12 Pt by 0.05 Å outwards. The Sb ends 0.05 Å off the site, and as nearest neighbours has 12 Pt at 2.81 Å. By the cell's stress and the host's bulk modulus, each atom of Sb would swell the crystal by 7.5 Å³, or 50% of a mean atom's volume. For the fixed cell's strain, 0.02 eV has been taken off its energy there. The Sb itself has next to no moment. The cell has a net moment of 2.50 μB.", "On Pt the Sb would change the volume by +6.3 Å³, and has 8 Pt at 2.72 to 2.76 Å and 4 Cr at 2.85 Å. On Pt it would change the volume by +6.3 Å³, and has 8 Pt at 2.75 Å and 4 Cr at 2.89 Å. On Pt it would change the volume by +6.4 Å³, and has 8 Pt at 2.76 Å and 4 Cr at 2.86 Å.", "No site between the atoms was calculated. Each cell was relaxed again after the Sb had been pushed 0.3 Å off its place, so that no symmetry could hold it. That gained no more than 0.02 eV. A lower form may still have been missed. Zero-point motion and the entropy of vibrations are left out.", "The remaining notes are on the crystal's structure and ground state.", "Learned potentials relaxed some other structures of this formula and put them higher, and DFT didn't calculate them, so one may still be lower.", "The magnetic order is undecided, since the lowest states are too close to rank with confidence.", "In its magnetic order, a distortion strains the crystal by up to 0.5% and shifts atoms by up to 0.04 Å, which is averaged out in the structure that is given."]}, "run_times": {"this_property": ["Choice of a supercell: 1 s on 16 vCPUs (AMD EPYC).", "r²SCAN single point (16 atoms, 700 k-points, spin-polarised): 3.1 min on 16 vCPUs (AMD EPYC).", "r²SCAN single point, 3 runs (spin-polarised): from 3.5 min (16 atoms, 700 k-points) to 11 min (80 atoms, 140 k-points) on 16 vCPUs (AMD EPYC), summing to 20 min.", "r²SCAN single point, 3 runs (80 atoms, 140 k-points, spin-polarised): 9.0 to 16 min each on 32 vCPUs, summing to 42 min.", "r²SCAN relaxation in a fixed cell, 12 runs (80 atoms, 18 k-points, spin-polarised): from 2.8 min (4 steps) to 7.2 min (5 steps) on 16 vCPUs (AMD EPYC), summing to 63 min.", "Together these used 45 vCPU-hours.", "Its runs, timed or not, include those on the perfect crystal, but not any shared ones behind its elements' energies and its competing phases."]}}